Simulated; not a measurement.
{"formula": "Ra2NpO2(PO4)2", "space_group": "C2/m", "property": "electric field gradients and quadrupole couplings", "method": {"name": "r²SCAN+U (U = 1 eV on Np)", "program": "dft", "known_error": "In our tests on 74 crystals, none a known magnet or with a U, 83 quadrupole couplings lay typically 10% from the measured ones, but small ones can be far off, and in four salts with nearly degenerate d orbitals Fe's Mössbauer splittings were mostly 1.6 to 3 times too large."}, "notes": ["The gradients are for atoms at rest. Vzz is the tensor's principal value of largest size. A coupling is the size of eQVzz/h, for the isotope's tabulated quadrupole moment Q (Stone, IAEA, INDC(NDS)-0833, 2021). A site's number counts its element's sites in the structure's order.", "Spin–orbit coupling is left out, which can move the gradients at and beside Np. In our tests it moved some heavy elements' by next to nothing, and Bi's in Bi₂Se₃ by over half.", "We haven't compared a gradient at Ra with measurement, so the known error doesn't cover it.", "The gradients are those of the magnetic state, whose order, uneven filling of the orbitals or slight distortion can give a site a gradient or an asymmetry that the structure's symmetry forbids. Where it makes a site's atoms differ, the largest is given. An NQR line leaves out the hyperfine field of that order, which would split it.", "The remaining notes are on the crystal's structure and ground state.", "Nearly all the compounds of Ra from which the hull is built are copies of like elements' compounds, so a missing competing phase is likelier than usual.", "The ground state's moments on neptunium are the spins alone, without the orbital moments that spin–orbit coupling brings. The real moments on neptunium, and their order, may be quite different, or they may vanish.", "With spin–orbit coupling a gap in r²SCAN+U is usually too narrow, so it needn't be nearer the real one than the gap without.", "r²SCAN+U can choose the wrong magnetic order, or give one to a crystal that really has none."], "caution": "Some of these results are doubtful; see the notes after them.", "structure": {"cell": {"a": 12.829, "b": 5.493, "c": 7.197, "beta": 102.46}, "sites": [["Ra", "4i", 0.3365, 0, 0.2926], ["Np", "2a", 0, 0, 0], ["P", "4i", 0.3563, 0, 0.7785], ["O", "4i", 0.0318, 0, 0.7729], ["O", "4i", 0.2478, 0, 0.6415], ["O", "4i", 0.4479, 0, 0.6766], ["O", "8j", 0.1361, 0.2747, 0.0849]], "relaxed_in": "r²SCAN+U (U = 1 eV on Np)", "starting_structure": "a guess, made by putting other elements into another crystal's structure, with its cell estimated from like compounds, by learned potentials and a fit to DFT's volumes"}, "values": {"sites": {"Ra": {"Vzz_1e21_V_per_m2": 12.4, "asymmetry": 0.34}, "Np": {"Vzz_1e21_V_per_m2": null}, "P": {"Vzz_1e21_V_per_m2": -2.93, "asymmetry": 0.84}, "O1": {"Vzz_1e21_V_per_m2": 2.51, "asymmetry": 0.12, "Vzz_axis": "towards a neighbouring Np", "isotope": "17O", "quadrupole_coupling_size_MHz": 1.56, "highest_NQR_line_MHz": 0.465}, "O2": {"Vzz_1e21_V_per_m2": 7.27, "asymmetry": 0.16, "Vzz_axis": "towards a neighbouring P", "isotope": "17O", "quadrupole_coupling_size_MHz": 4.5, "highest_NQR_line_MHz": 1.34}, "O3": {"Vzz_1e21_V_per_m2": 7.59, "asymmetry": 0.16, "Vzz_axis": "towards a neighbouring P", "isotope": "17O", "quadrupole_coupling_size_MHz": 4.7, "highest_NQR_line_MHz": 1.4}, "O4": {"Vzz_1e21_V_per_m2": 7.7, "asymmetry": 0.24, "Vzz_axis": "towards a neighbouring P", "isotope": "17O", "quadrupole_coupling_size_MHz": 4.77, "highest_NQR_line_MHz": 1.42}}}, "ground_state": {"method": "r²SCAN+U", "program": "dft", "energy_above_hull_meV_per_atom": 0, "magnetic_order": "ferromagnetic", "kind_of_order_is_decided_in_this_method": false}, "notes_on_the_results": {"notes": ["In 10²¹ V/m², Vzz comes out as +109 (asymmetry 0.42) at Np. That isn't given as a value, since the f shell may be partly filled, and this calculation can't be relied on for which of its orbitals are filled.", "By Löwdin's projections, O2's p orbital along the axis of Vzz holds 1.56 electrons, and the two across it 1.75 each on average; O3's p orbital along the axis of Vzz holds 1.56 electrons, and the two across it 1.76 each on average; O4's p orbital along the axis of Vzz holds 1.53 electrons, and the two across it 1.74 each on average. These counts move charge from anions to cations, so they compare only between sites with like neighbours, and to about 0.03 electron. In our tests such counts followed large changes of a gradient, but not always those of about 10%.", "Where the asymmetry is near 1, Vzz's sign and axis say little.", "The remaining notes are on the crystal's structure and ground state.", "The magnetic order is undecided, since the lowest states are too close to rank with confidence.", "The gap depends on the order: in r²SCAN+U and on the same k-points, another state, with opposed spins and no net moment, has a gap that is 0.07 eV wider.", "The electrons with a U may settle in several states, and this is the lowest that a search found in this cell."]}, "run_times": {"this_property": ["r²SCAN+U single point with electric field gradients (15 atoms, 240 k-points, spin-polarised): 64 s on 16 vCPUs (Intel Xeon).", "r²SCAN+U single point (15 atoms, 240 k-points, spin-polarised): 52 s on 16 vCPUs (Intel Xeon).", "Together these used 31 vCPU-minutes."]}}